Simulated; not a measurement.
{"formula": "TbCuSb2", "space_group": "P4/nmm", "property": "orbital make-up of the electronic states", "method": {"name": "r²SCAN, with Löwdin's projections of the states", "program": "our DFT code", "known_error": "In our tests on 61 crystals, our DFT code and VASP agreed within 0.05 eV on a centre and 1 point on a share nine times in ten, but another choice of orbitals often changes a share by 10 to 60% of itself, and typically moves a centre by 0.1 eV, or by 0.3 for an early metal's d and 0.7 for a metal's p."}, "notes": ["Our DFT code projects the states on free atoms' orbitals, made orthogonal by Löwdin's method, and our own script averages over energy, so counts and shares are approximate.", "A shell's centre is the mean energy of the middle 80% of its filled states, over all its element's atoms, and its marks are the means around their 10% and 90% points. Its count includes its share of the bonds, so a formally empty shell has one too.", "Energies are from the Fermi level, and states are counted down to −12 eV, or −17 for Tb 5d, Sb 5s and Sb 5p. A shell may have gaps between its marks, so its centre is a mean and needn't be a level. Weight in a distant band can pull a mark far out, and the centre too.", "Densities of states are of both spins, and are converged to about 5%, except beside narrow peaks and in dips. Those at the Fermi level are averaged over about 0.1 eV, so beside a steep edge they take in its tail.", "The rest of the states lies in shells that aren't named, such as most elements' outer s, or in no orbital, as between the atoms. Most metals' empty p shells aren't projected on, so their neighbours' counts and shares take in part of that weight.", "The d shell of Tb is wide enough to take in part of the neighbours' states, so its weight in the filled states and at the Fermi level can be too high.", "These states are calculated without spin–orbit coupling, which would split Sb 5p.", "The remaining notes are on the crystal's structure and ground state.", "Tb is calculated as trivalent, with its 4f electrons held in the core, so their moment and levels are left out. Its PAW file is pslibrary's, regenerated with an added f projector that was set by agreement with VASP.", "The ground state's values with spin–orbit coupling are our DFT code's without it, plus the changes that VASP finds in r²SCAN, since our DFT code can't add it with our PAW files that hold 4f electrons in the core."], "values": {"filled_shells": {"Tb 5d": {"electrons_per_atom": 2.3, "centre_eV": -2.87, "lower_mark_eV": null, "upper_mark_eV": -0.7}, "Cu 3d": {"electrons_per_atom": 9.8, "centre_eV": -3.24, "lower_mark_eV": -4.2, "upper_mark_eV": -2.1}, "Sb 5s": {"electrons_per_atom": 1.6, "centre_eV": -9.69, "lower_mark_eV": -11.5, "upper_mark_eV": -4.8}, "Sb 5p": {"electrons_per_atom": 3.6, "centre_eV": -3.23, "lower_mark_eV": -6.2, "upper_mark_eV": -0.9}}, "states_at_the_fermi_level_per_eV_per_atom": 0.3, "mean_states_per_eV_per_atom_in_ranges_from_the_fermi_level": {"−1.5 to 0 eV": 0.43, "−0.3 to 0 eV": 0.29, "0 to 0.3 eV": 0.2, "0 to 1.5 eV": 0.21}, "shares_at_the_fermi_level_percent": {"Sb 5p": 60, "Tb 5d": 21, "Cu 3d": 8, "Sb 5s": 5, "the rest": 6}, "states_at_the_fermi_level_per_eV_per_atom_of_its_element": {"Tb 5d": 0.25, "Cu 3d": 0.096, "Sb 5s": 0.029, "Sb 5p": 0.36}}, "structure": {"origin_choice": 2, "cell": {"a": 4.26, "c": 10.07}, "sites": [["Tb", "2c", 0.25, 0.25, 0.2516], ["Cu", "2a", 0.75, 0.25, 0], ["Sb", "2b", 0.75, 0.25, 0.5], ["Sb", "2c", 0.25, 0.25, 0.8427]], "relaxed_in": "r²SCAN", "starting_structure": "a calculated one from the Materials Project"}, "ground_state": {"method": "r²SCAN", "program": "our DFT code", "energy_above_hull_meV_per_atom": 0, "magnetic_order_without_4f_moments": "none"}, "notes_on_the_results": {"notes": ["Part of Tb 5d lies far down, among the s bands, which pull its lower mark down to −8.4 eV, so that isn't given as a value.", "Within 1.5 eV of the Fermi level the density of states, per eV and atom and averaged over about 0.1 eV, is highest (0.62) at −0.95 eV. Within 1.5 eV of the Fermi level it is lowest (0.13) at +0.45 eV."]}, "run_times": {"this_property": ["Our DFT code, r²SCAN single point with density of states (8 atoms, 256 k-points, 1,792-point k-mesh for the density of states): 15 s on 16 vCPUs (AMD EPYC)."]}}